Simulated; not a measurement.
{"subject": "A step of wet etching: the Si–H bond of Si(OH)₃–H, attacked in water by F⁻ with NH₄⁺, with 3 further water molecules", "context": "The molecule can be a dissolved product of etching. The etchant is met in ammonium fluoride. Clusters and etchants are crossed systematically, so this needn't be a workable etch, and one step's rate isn't a film's etch rate.", "cluster_smiles": "O[Si:1](O)(O)[H:2]", "etchant_smiles": "[F-:3].[NH4+]", "numbered_atoms": "1 is the centre, 2 leaves it, and 3 or an atom like it attacks. Protons on N, O, S and halogens are free to move, so the names are of the starting forms.", "total_charge": 0, "method": {"search": "A learned potential (OrbMol-v2), with a correction for the solvent that we fitted to DFT, searched at random for the complexes, intermediates and saddles, with protons passing directly or by way of the other molecules. It kept only paths on which the named etchant breaks the named bond, though a water may bind the centre too, and which leave the cluster's other bonds whole. So an attack by another of the molecules, on another bond or on a capping group may be faster. Most of that search ran on a quicker network that we taught to copy the potential, which then refined the lowest. All structures are closed shells, so no path by way of radicals, or of the solid's own electrons and holes, was searched.", "structures_and_vibrations": "B3LYP-D4 in PySCF, in a C-PCM continuum of water with SMD's radii (but at least 2 Å for metals), then converged the lowest candidates, followed each saddle downhill to both its ends by relaxations in short steps, and gave the vibrations, by differences of its forces. Its basis is def2-SVP on H to F, and def2-TZVP on heavier atoms without the main groups' f functions, with diffuse functions on N, chalcogens and halogens. Every structure, vibration and energy here is from DFT or beyond. ", "energies": "Final energies are single points by PySCF, in the def2-TZVPD basis with density fitting, in SMD's continuum of water at 25 °C, with SMD18's radii for Br and I and at least 2 Å for each metal. Elements past Kr have def2's scalar-relativistic core potentials, and there is no other relativity, no spin–orbit coupling and no counterpoise correction. The second continuum is C-PCM, with 1.2 times the van der Waals radii (1.32 Å for H, and at least 2.4 Å for metals) and no surface tensions. The values in a vacuum are on the same structures. There most ions with two or more negative charges don't bind their last electrons, which only the basis holds in. CCSD(T) is a composite estimate of its basis limit in a vacuum, with ωB97M-V's solvation energy added: Hartree–Fock in quadruple zeta, MP2's correlation extrapolated from triple and quadruple zeta (both by PySCF), and Psi4's DLPNO-CCSD(T) less its local MP2 in triple zeta, with its normal cut-offs, but for a tight one on pairs and looser ones on triples. The bases are jun-cc-pV(n+d)Z for H, B to F and Al to Cl, cc-pwCVnZ for the d block, and aug-cc-pwCVnZ less its highest diffuse shell for the heavier p block, with core potentials from Cu on. The d block's outer cores and the heavier p block's d shells are correlated, and other cores are frozen. On 14 small reactions of ours, the local approximation was 0.014 eV (0.6% of their mean size) from canonical CCSD(T) on average, and at most 0.04 eV (3%), and bound every complex a little too weakly.", "charges_and_bond_orders": "Charges, Wiberg's bond orders (both in intrinsic atomic orbitals) and frontier levels are ωB97M-V's in SMD. Atoms are numbered by their lines in that point's own structure, and angles are in degrees.", "free_energies": "A free energy adds to each method's energy the zero-point and thermal terms of a rigid rotor and harmonic oscillator, with Grimme's free-rotor entropy for soft modes, at 1 mol/L. Each state is the lowest arrangement that was found for it, with no symmetry number or entropy of conformers, so values are for one bond. Changes of conformer and of hydrogen bonds, the moves of protons away from an intermediate's centre or within the reactants' and products' complexes, and a metal's uptake of water are all taken to be fast.", "barriers_and_rates": "The barrier is the largest rise in free energy along the path, from the separate reactants, their complex, or any intermediate that is reached before that rise's top. B3LYP-D4, with estimated thermal terms, judges which minima off the path are so reached. But where such a minimum seemed deep enough to raise the barrier, and its way in lay within about 30 kJ/mol of that top, ωB97M-V at 25 °C settles it for all methods. Every method's barrier is along the path that is lowest by ωB97M-V, which needn't be its own lowest. Rates are Eyring's, with no tunnelling or recrossing. The continuum is that of pure water at 25 °C at every temperature, which is a rough stand-in for a hot or concentrated bath, and its own entropy is counted in the energy. Bringing molecules together costs a gas's entropy here, so a barrier from the separate reactants probably grows too fast with temperature, by roughly 15 kJ/mol in 100 K, and these rates give no reliable activation energy."}, "known_errors": "These calculations missed their check against measurements, in every method. On 31 measured rates of molecules in water, ωB97M-V's barriers are 13 kJ/mol (17%) off on average, which is over a hundredfold in rate. It orders 49 of 53 clearly different pairs of molecules' rates rightly, but its differences are about as far off as the measured ones are large. Against 19 etch rates of Si, Ge and their compounds, each taken as one site's barrier, it's 27 kJ/mol (30%) off, and orders only 16 of 21 clear pairs rightly, so it doesn't predict selectivities. Its 22 activation energies are 30 kJ/mol (51%) too low on average. No molecule tested an oxidation, fluoride's attack on Si, or any bond of Si or Ge but Si–O, and nothing tested HfO₂, ZrO₂, a low-k film or any III–V compound but AlN. For Si–Si and Si–H bonds, ωB97M-V's barriers are 4 kJ/mol (5%) off on average against five etch rates of silicon, in baths with no oxidant. In our own tests, three new searches in place of the one, with an earlier and less thorough way of following them up, moved 102 barriers by 4 kJ/mol (6%) on average, 13 of them by over 10, and by at most 26. Converging and vibrating the structures again in a triple-zeta basis on every atom moved 21 smaller cases' barriers by 1.2 kJ/mol (1.4%) on average, and by at most 4. The forces leave out the grid's response. Adding it, on a finer grid, moved 34 structures' free energies by 0.3 kJ/mol on average (0.4% of a typical barrier), and by at most 3.", "separate_reactants": {"about": "The zero of every level is the cluster alone at 1 mol/L, and the etchant together with its waters at 1 mol/L, each in the continuum. That leaves out the coming together of F⁻ and NH₄⁺ from a dilute bath, whose free energy is −6 kJ/mol by ωB97M-V at 1 mol/L, from three waters round each. The etchant's waters are arranged as in a further search, for forms with fewer hydrogen bonds, whose softer vibrations lower the free energy. ", "cluster": {"centre": "Si2", "centre's_charge": 1.71, "centre's_neighbours": [{"atoms": "Si2–H6", "group": "H, which leaves", "length_ang": 1.467, "bond_order": 0.85, "charge": -0.22}, {"atoms": "Si2–O1", "group": "OH", "length_ang": 1.639, "bond_order": 0.76, "charge": -0.92, "hydrogen_bonds_accepted": 0, "angle_from_the_leaving_atom": 106}, {"atoms": "Si2–O3", "group": "OH", "length_ang": 1.643, "bond_order": 0.76, "charge": -0.92, "hydrogen_bonds_accepted": 0, "angle_from_the_leaving_atom": 105}, {"atoms": "Si2–O4", "group": "OH", "length_ang": 1.646, "bond_order": 0.74, "charge": -0.92, "hydrogen_bonds_accepted": 0, "angle_from_the_leaving_atom": 114}], "highest_filled_eV": -11.606, "lowest_empty_eV": 0.813}, "etchant_with_its_waters": {"molecules": "F⁻ + NH₄⁺ + 3 H₂O", "highest_filled_eV": -11.274, "imaginary_modes_counted_as_real_per_cm": ["50i", "33i", "23i", "15i"]}}, "mechanism": "associative: the centre takes a new group, and the bond breaks afterwards", "lowest_path_found": [{"point": "the reactants' complex", "molecules": "SiH₄O₃ + F⁻ + NH₄⁺ + 3 H₂O", "free_energy_at_25_C_kJ_per_mol": {"ωB97M-V": 25.4, "PBE0-D3(BJ)": 16.6, "r²SCAN-D4": 15.1, "LC-ωPBE-D3(BJ)": 28.3, "CCSD(T)": 30.1, "ωB97M-V in C-PCM": 15.1}, "energy_without_thermal_terms_by_ωB97M-V_kJ_per_mol": -57.9, "centre": "Si2", "centre's_charge": 1.66, "centre's_neighbours": [{"atoms": "Si2–H5", "group": "H, which leaves", "length_ang": 1.471, "bond_order": 0.85, "charge": -0.21}, {"atoms": "Si2–O1", "group": "OH", "length_ang": 1.643, "bond_order": 0.77, "charge": -0.94, "hydrogen_bonds_accepted": 0, "angle_from_the_leaving_atom": 107}, {"atoms": "Si2–O3", "group": "OH", "length_ang": 1.636, "bond_order": 0.79, "charge": -0.95, "hydrogen_bonds_accepted": 0, "angle_from_the_leaving_atom": 108}, {"atoms": "Si2–O4", "group": "OH", "length_ang": 1.65, "bond_order": 0.72, "charge": -0.93, "hydrogen_bonds_accepted": 1, "angle_from_the_leaving_atom": 111}]}, {"point": "saddle 1", "what": "Between the two ends of its descents, Si2–F6 forms.", "unstable_mode_per_cm": "113i", "that_mode_mostly_changes": ["Si2–F6"], "free_energy_at_25_C_kJ_per_mol": {"ωB97M-V": 44.7, "PBE0-D3(BJ)": 46.0, "r²SCAN-D4": 41.5, "LC-ωPBE-D3(BJ)": 52.9, "CCSD(T)": 51.2, "ωB97M-V in C-PCM": 39.3}, "energy_without_thermal_terms_by_ωB97M-V_kJ_per_mol": -33.4, "centre": "Si2", "centre's_charge": 1.66, "centre's_neighbours": [{"atoms": "Si2–H5", "group": "H, which leaves", "length_ang": 1.471, "bond_order": 0.81, "charge": -0.25}, {"atoms": "Si2–O1", "group": "OH", "length_ang": 1.654, "bond_order": 0.74, "charge": -0.94, "hydrogen_bonds_accepted": 0, "angle_from_the_leaving_atom": 119}, {"atoms": "Si2–O3", "group": "OH", "length_ang": 1.668, "bond_order": 0.71, "charge": -0.93, "hydrogen_bonds_accepted": 0, "angle_from_the_leaving_atom": 119}, {"atoms": "Si2–O4", "group": "OH", "length_ang": 1.694, "bond_order": 0.66, "charge": -0.95, "hydrogen_bonds_accepted": 0, "angle_from_the_leaving_atom": 96}, {"atoms": "Si2–F6", "group": "F", "length_ang": 2.152, "bond_order": 0.23, "charge": -0.66, "hydrogen_bonds_accepted": 2, "angle_from_the_leaving_atom": 78}]}, {"point": "intermediate 1", "what": "an adduct", "molecules": "SiH₄O₃F⁻ + NH₄⁺ + 3 H₂O", "free_energy_at_25_C_kJ_per_mol": {"ωB97M-V": 38.1, "PBE0-D3(BJ)": 37.6, "r²SCAN-D4": 34.4, "LC-ωPBE-D3(BJ)": 46.1, "CCSD(T)": 41.8, "ωB97M-V in C-PCM": 25.2}, "energy_without_thermal_terms_by_ωB97M-V_kJ_per_mol": -49.6, "centre": "Si2", "centre's_charge": 1.68, "centre's_neighbours": [{"atoms": "Si2–H5", "group": "H, which leaves", "length_ang": 1.486, "bond_order": 0.81, "charge": -0.27}, {"atoms": "Si2–O1", "group": "OH", "length_ang": 1.756, "bond_order": 0.55, "charge": -0.92, "hydrogen_bonds_accepted": 1, "angle_from_the_leaving_atom": 93}, {"atoms": "Si2–O3", "group": "OH", "length_ang": 1.697, "bond_order": 0.67, "charge": -0.89, "hydrogen_bonds_accepted": 1, "angle_from_the_leaving_atom": 122}, {"atoms": "Si2–O4", "group": "OH", "length_ang": 1.699, "bond_order": 0.66, "charge": -0.9, "hydrogen_bonds_accepted": 1, "angle_from_the_leaving_atom": 119}, {"atoms": "Si2–F6", "group": "F", "length_ang": 1.77, "bond_order": 0.45, "charge": -0.68, "hydrogen_bonds_accepted": 0, "angle_from_the_leaving_atom": 88}]}, {"point": "saddle 2", "what": "Between the two ends of its descents, Si2–H5 breaks and H14 moves from N7 to H5.", "unstable_mode_per_cm": "633i", "that_mode_mostly_changes": ["N7–H14", "H5–H14", "Si2–H5"], "free_energy_at_25_C_kJ_per_mol": {"ωB97M-V": 88.1, "PBE0-D3(BJ)": 79.2, "r²SCAN-D4": 66.0, "LC-ωPBE-D3(BJ)": 96.0, "CCSD(T)": 93.3, "ωB97M-V in C-PCM": 78.6}, "energy_without_thermal_terms_by_ωB97M-V_kJ_per_mol": 23.8, "centre": "Si2", "centre's_charge": 1.88, "centre's_neighbours": [{"atoms": "Si2–H5", "group": "H₂, which leaves", "length_ang": 1.904, "bond_order": 0.26, "charge": -0.28}, {"atoms": "Si2–O1", "group": "OH", "length_ang": 1.656, "bond_order": 0.73, "charge": -0.92, "hydrogen_bonds_accepted": 0, "angle_from_the_leaving_atom": 84}, {"atoms": "Si2–O3", "group": "OH", "length_ang": 1.637, "bond_order": 0.77, "charge": -0.94, "hydrogen_bonds_accepted": 0, "angle_from_the_leaving_atom": 84}, {"atoms": "Si2–O4", "group": "OH", "length_ang": 1.669, "bond_order": 0.68, "charge": -0.89, "hydrogen_bonds_accepted": 1, "angle_from_the_leaving_atom": 83}, {"atoms": "Si2–F6", "group": "F", "length_ang": 1.658, "bond_order": 0.55, "charge": -0.63, "hydrogen_bonds_accepted": 0, "angle_from_the_leaving_atom": 179}], "other_changing_bonds": [{"atoms": "H5–H14", "length_ang": 0.963, "bond_order": 0.5}, {"atoms": "N7–H14", "length_ang": 1.399, "bond_order": 0.35}]}, {"point": "the products' complex", "molecules": "SiH₂O₃F⁻ + NH₄⁺ + H₂ + 3 H₂O", "free_energy_at_25_C_kJ_per_mol": {"ωB97M-V": -54.8, "PBE0-D3(BJ)": -53.9, "r²SCAN-D4": -66.9, "LC-ωPBE-D3(BJ)": -46.3, "CCSD(T)": -54.9, "ωB97M-V in C-PCM": -66.2}, "energy_without_thermal_terms_by_ωB97M-V_kJ_per_mol": -100.0, "centre": "Si2", "centre's_charge": 1.93, "centre's_neighbours": [{"atoms": "Si2–H5", "group": "H₂, which leaves", "length_ang": 4.158, "bond_order": 0, "charge": 0.0}, {"atoms": "Si2–O1", "group": "OH", "length_ang": 1.649, "bond_order": 0.72, "charge": -0.93, "hydrogen_bonds_accepted": 0}, {"atoms": "Si2–O3", "group": "OH", "length_ang": 1.635, "bond_order": 0.75, "charge": -0.96, "hydrogen_bonds_accepted": 0}, {"atoms": "Si2–O4", "group": "O", "length_ang": 1.58, "bond_order": 0.97, "charge": -1.09, "hydrogen_bonds_accepted": 2}, {"atoms": "Si2–F6", "group": "F", "length_ang": 1.639, "bond_order": 0.58, "charge": -0.61, "hydrogen_bonds_accepted": 0}]}], "barrier": {"at_25_C_kJ_per_mol": {"ωB97M-V": 88.1, "PBE0-D3(BJ)": 79.2, "r²SCAN-D4": 66.0, "LC-ωPBE-D3(BJ)": 96.0, "CCSD(T)": 93.3, "ωB97M-V in C-PCM": 78.6}, "range_over_the_methods_kJ_per_mol": 30.0, "that_range_as_percent_of_ωB97M-V's_barrier": 34, "by_ωB97M-V_it_runs": "from the separate reactants to saddle 2", "its_parts_by_ωB97M-V_kJ_per_mol": {"energy_in_a_vacuum": -63.3, "the_continuum": 87.1, "zero_point_energy": 3.9, "thermal_enthalpy": -5.8, "minus_T_times_entropy": 66.2}, "the_same_rise_by_the_structures'_B3LYP-D4_kJ_per_mol": 99.2}, "rates": [{"celsius": 25, "barrier_by_ωB97M-V_kJ_per_mol": 88.1, "log10_of_the_rate_per_second_with_1_mol_per_L_of_etchant_with_its_parts_together": {"ωB97M-V": -2.6, "PBE0-D3(BJ)": -1.1, "r²SCAN-D4": 1.2, "LC-ωPBE-D3(BJ)": -4.0, "CCSD(T)": -3.6, "ωB97M-V in C-PCM": -1.0}}, {"celsius": 80, "barrier_by_ωB97M-V_kJ_per_mol": 99.7, "log10_of_the_rate_per_second_with_1_mol_per_L_of_etchant_with_its_parts_together": {"ωB97M-V": -1.9, "PBE0-D3(BJ)": -0.6, "r²SCAN-D4": 1.4, "LC-ωPBE-D3(BJ)": -3.1, "CCSD(T)": -2.7, "ωB97M-V in C-PCM": -0.5}}], "net_reaction": {"about": "That bond's reaction with the neutral reagent, between separate molecules in the continuum with no explicit water, each at 1 mol/L but for water, which is pure. Against eight measured equilibria, ωB97M-V's net reactions are 28 kJ/mol (109%) too favourable for the four in which HF replaces a borate's OH, and 6 (47%) off on average for the rest. Against the NBS tables (Wagman et al., J. Phys. Chem. Ref. Data 11, Suppl. 2, 1982), ωB97M-V in SMD hydrates a lone HF 14 kJ/mol (43%) too weakly, and a water 4 kJ/mol (16%) too strongly, which by itself makes the side with HF too high.", "smiles": "F + O[SiH](O)O >> O[Si](O)(O)F + [H][H]", "free_energy_at_25_C_kJ_per_mol": {"ωB97M-V": -122.5, "PBE0-D3(BJ)": -114.7, "r²SCAN-D4": -131.7, "LC-ωPBE-D3(BJ)": -117.7, "CCSD(T)": -122.8, "ωB97M-V in C-PCM": -127.5}, "energy_without_thermal_terms_by_ωB97M-V_kJ_per_mol": -116.9}, "other_saddles_or_held_points": {"about": "These are the structures' own B3LYP-D4 energies, with no thermal terms, above the reactants' complex. None is on the paths above.", "list": [{"between": ["the reactants' complex", "an adduct"], "is_a_saddle": true, "energy_kJ_per_mol": 59.5, "changing_bonds_ang": ["Si–O 2.24"]}, {"between": ["the products' complex", "an intermediate with the bond broken and a new group on the centre"], "is_a_saddle": true, "energy_kJ_per_mol": 74.9, "changing_bonds_ang": ["O–H 1.13", "H–H 1.13"]}, {"between": ["intermediate 1", "an intermediate with the bond broken and a new group on the centre"], "is_a_saddle": true, "energy_kJ_per_mol": 108.2, "changing_bonds_ang": ["Si–H 2.41"]}]}, "starts_in_the_search": 8565, "series": ["Si–H, with OH or SiH₃ on the centre, in which what changes is the number of SiH₃ groups on the centre", "Si–H, with OH or GeH₃ on the centre, in which what changes is the number of GeH₃ groups on the centre", "Si–H, with H or OH on the centre, in which what changes is the number of OH groups on the centre", "Si–H, with OH or F on the centre, in which what changes is the number of F groups on the centre", "Si(OH)₃–H with each etchant"], "structures_ang": {"the separate cluster": ["O 0.189 -1.413 -0.868", "Si 0.120 0.157 -0.403", "O 1.232 0.567 0.734", "O -1.411 0.406 0.147", "H -0.138 -2.109 -0.278", "H 0.459 0.957 -1.584", "H 1.162 0.207 1.633", "H -1.613 1.229 0.619"], "the reactants' complex": ["O -2.101 0.897 -0.851", "Si -1.706 1.391 0.666", "O -2.082 0.288 1.814", "O -0.084 1.683 0.761", "H -2.487 2.606 0.942", "F -0.894 -1.962 1.366", "N 1.368 -0.640 1.570", "O 1.250 2.021 -1.513", "O 1.442 -0.642 -2.057", "O -0.975 -1.575 -1.173", "H -1.753 0.008 -1.115", "H -1.673 -0.623 1.713", "H 0.410 1.897 -0.083", "H 1.010 0.314 1.356", "H 2.061 -0.911 0.865", "H 0.532 -1.294 1.535", "H 1.804 -0.656 2.497", "H 2.137 2.395 -1.404", "H 1.391 1.064 -1.736", "H 0.596 -1.040 -1.732", "H 2.142 -1.092 -1.561", "H -0.965 -1.844 -0.207", "H -1.423 -2.287 -1.654"], "saddle 1": ["O 1.586 -0.375 -0.854", "Si 1.294 1.094 -1.556", "O 1.892 2.429 -0.752", "O 2.427 1.027 -2.813", "H 0.114 1.242 -2.422", "F -0.282 1.307 -0.105", "N -2.301 -0.305 -0.714", "O -0.257 1.029 2.486", "O -1.593 -2.649 0.688", "O 0.644 -1.368 1.600", "H 1.171 -0.613 0.003", "H 1.359 2.666 0.021", "H 3.350 0.896 -2.549", "H -3.201 0.061 -0.387", "H -1.526 0.376 -0.482", "H -2.102 -1.222 -0.245", "H -2.348 -0.441 -1.729", "H 0.403 1.615 2.885", "H -0.257 1.250 1.517", "H -0.751 -2.285 1.059", "H -1.322 -3.384 0.117", "H 1.328 -1.798 2.135", "H 0.374 -0.553 2.096"], "intermediate 1": ["O -0.896 -1.203 -0.888", "Si 0.686 -1.964 -0.872", "O 0.569 -2.072 0.817", "O 1.412 -0.584 -1.547", "H 0.264 -3.069 -1.772", "F 2.277 -2.734 -0.781", "N 0.798 1.766 -0.111", "O -2.268 0.296 0.874", "O -1.907 2.606 -0.537", "O 0.224 0.247 2.242", "H -1.224 -1.032 -1.782", "H 1.335 -2.520 1.205", "H 2.366 -0.686 -1.684", "H 1.050 0.973 -0.743", "H -0.123 2.168 -0.389", "H 1.524 2.488 -0.144", "H 0.711 1.384 0.852", "H -1.795 -0.294 0.226", "H -1.600 0.409 1.579", "H -2.159 1.786 -0.036", "H -2.261 2.476 -1.429", "H 0.376 -0.629 1.806", "H 0.641 0.190 3.115"], "saddle 2": ["O 1.781 -0.498 -2.592", "Si 1.389 -1.223 -1.155", "O 0.110 -2.239 -1.052", "O 1.957 -0.525 0.250", "H 0.072 0.147 -1.040", "F 2.549 -2.401 -1.281", "N 0.251 2.328 -0.151", "O 0.301 0.098 2.366", "O -2.399 -1.301 -0.710", "O -2.222 0.450 1.375", "H 1.252 0.279 -2.821", "H -2.992 -2.021 -0.445", "H 2.756 -0.941 0.613", "H 0.174 1.033 -0.676", "H -0.491 2.459 0.542", "H 0.140 3.034 -0.883", "H 1.152 2.475 0.309", "H 0.904 -0.099 1.610", "H 0.645 0.917 2.754", "H -0.801 -1.861 -0.934", "H -2.379 -0.683 0.065", "H -1.316 0.337 1.761", "H -2.833 0.236 2.096"], "the products' complex": ["O -0.356 0.445 -3.471", "Si -0.393 0.786 -1.858", "O -1.723 -0.017 -1.351", "O 0.943 0.524 -1.057", "H 0.249 -3.303 -2.247", "F -0.759 2.381 -1.766", "N 1.007 -1.539 0.613", "O 0.167 0.336 2.622", "O -2.187 -0.142 1.304", "O 1.525 2.038 1.029", "H 0.441 0.700 -3.958", "H -1.892 -0.051 -0.372", "H 0.769 -1.113 1.526", "H -0.132 -2.649 -2.163", "H 0.307 -2.248 0.372", "H 1.928 -1.986 0.665", "H 1.005 -0.748 -0.123", "H 0.240 0.519 3.571", "H 0.668 1.056 2.152", "H -1.384 0.078 1.838", "H -2.858 0.501 1.578", "H 1.124 2.910 0.904", "H 1.309 1.523 0.192"]}, "run_times": ["search by a learned potential (OrbMol-v2) plus a model of solvation, 2 runs (15 to 23 atoms): 397 to 1,266 s each on 16 vCPUs (AMD EPYC).", "convergence of saddles, with the descents to their ends, by B3LYP-D4 in C-PCM water, in PySCF, 9 runs (23 atoms): 42 to 752 s each on 8 vCPUs (AMD EPYC, Intel Xeon).", "relaxation of the lowest candidates by B3LYP-D4 in C-PCM water, in PySCF, 3 runs (23 atoms): 196 to 420 s each on 8 vCPUs (AMD EPYC).", "vibrations by B3LYP-D4 in C-PCM water, in PySCF, 5 runs (23 atoms): 401 to 756 s each on 16 vCPUs (AMD EPYC).", "def2-TZVPD single points in PySCF, in four functionals in SMD water, and in ωB97M-V also in C-PCM and a vacuum, 11 runs (2 to 23 atoms): 5 to 717 s each on 4 vCPUs (AMD EPYC, Intel Xeon).", "search by a learned potential (OrbMol-v2) plus a model of solvation, 4 runs (2 to 8 atoms): 11 to 155 s each on 4 vCPUs (AMD EPYC).", "relaxation of the lowest candidates by B3LYP-D4 in C-PCM water, in PySCF, 5 runs (2 to 15 atoms): 12 to 152 s each on 4 vCPUs (AMD EPYC).", "vibrations by B3LYP-D4 in C-PCM water, in PySCF, 5 runs (2 to 15 atoms): 4 to 250 s each on 4 vCPUs (AMD EPYC)."]}